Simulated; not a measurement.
{"formula": "SrPt5As2", "space_group": "Immm", "property": "plasma frequency and Fermi velocity", "method": {"name": "r²SCAN", "program": "The DFT code and BoltzTraP2 26.3.1", "known_error": "In our tests on 28 metals, its plasma frequencies missed the measured ones by 13% in the median and were mostly too high, most of all in the magnets Fe and FeSn, at 1.7 and 2.6 times the measured."}, "notes": ["BoltzTraP2 interpolated the bands from 6141 irreducible k-points. The sums over the Fermi surface are at 300 K, without spin–orbit coupling. The plasma frequency is Drude's, unscreened. All electrons are taken to have one mean free path λ, which isn't calculated. Correlations that make electrons heavier are left out."], "values": {"plasma_frequency_eV": 3.07, "rms_fermi_velocity_1e5_m_per_s": 3.17, "resistivity_times_mean_free_path_1e-16_ohm_m2": 18.6, "lowest_plasma_frequency_eV": 2.91, "highest_plasma_frequency_eV": 3.35, "resistivity_times_mean_free_path_along_best_axis_1e-16_ohm_m2": 16.7, "resistivity_times_mean_free_path_along_worst_axis_1e-16_ohm_m2": 20.1}, "structure": {"cell": {"a": 4.171, "b": 7.137, "c": 9.736}, "sites": [["Sr", "2a", 0, 0, 0], ["Pt", "2d", 0.5, 0, 0.5], ["Pt", "8l", 0, 0.1976, 0.3549], ["As", "4j", 0.5, 0, 0.2502]], "relaxed_in": "r²SCAN", "starting_structure": "a calculated one from the Alexandria database"}, "ground_state": {"method": "r²SCAN", "program": "dft", "energy_above_hull_meV_per_atom": 118, "magnetic_order": "none"}, "notes_on_the_results": {"notes": ["The plasma frequency is 3.35 eV along c, 2.93 along a and 2.91 along b, with a root mean square of 3.07. On their own k-mesh, these sums have 0.65 states per eV and atom at the Fermi level.", "The resistivity times λ is 16.7 × 10⁻¹⁶ Ω m² along c, 19.3 along b and 20.1 along a, with a harmonic mean of 18.6."]}, "run_times": {"this_property": ["r²SCAN single point with band energies (8 atoms, 288 k-points, bands at 98 k-points): 27 s on 4 vCPUs (Intel Xeon).", "r²SCAN single point with band energies, 13 runs (8 atoms, 288 k-points): from 9 s (bands at 244 k-points) to 50 s (bands at 1,228 k-points) on 16 vCPUs, summing to 4.7 min.", "BoltzTraP2, band interpolation and Boltzmann transport, 4 runs (8 atoms, 5 bands): from 3 s (98 irreducible k-points) to 19 s (1,976 irreducible k-points) on 4 vCPUs (Intel Xeon), summing to 30 s.", "BoltzTraP2, band interpolation and Boltzmann transport (8 atoms, 5 bands, 6,141 irreducible k-points): 1.8 min on 32 vCPUs (Intel Xeon).", "Together these used 2.3 vCPU-hours."]}}